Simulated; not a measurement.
{"material": "ZnO with Mg on 66.7% of the cation sites, stress-free", "wanted": "its permittivity, stiffness and piezoelectric constants", "series": ["ZnO with n Mg on cation sites, in a cell of 48 formula units, stress-free: the number n changes"], "method": "Plane-wave PAW DFT in our DFT code, at 0 K, in a neutral periodic cell of 48 formula units, Mg32Zn16O48, with a smooth cutoff centred at 570 eV (510 in HSE06). Structures were searched with the learned potential PET-MAD, and relaxed on the forces of r²SCAN+rVV10. The cations are in one fixed quasi-random arrangement. The cell's a and c are relaxed, and it keeps its hexagonal shape. Values in r²SCAN, PBEsol, LDA and HSE06 are each relaxed again in that functional, on its own lattice. Gaps are between the last filled and the first empty level on four k-points that include Γ, after a search for lower electronic states. Optical permittivities and Born charges are by perturbation theory, on k-points that our DFT code refines. The ions' harmonic response, the stiffness and the Berry phases are by finite differences on a shifted 2×2×2 k-mesh, and in HSE06 on those four points.", "definitions": "Permittivities are relative and at fixed strain, stiffnesses are at fixed field, and piezoelectric constants are the proper ones. All are those of one domain, with no part from moving walls, hopping defects or a change of phase. Axis 3 is c, from a cation to the anion that it bonds along c, and the tensors are averaged about it. d33f = e33/C33 and e31f = e31 − e33·C13/C33 are a clamped film's, kt² = e33²/(e33² + ε₀·ε33·C33), and the sound speed is the longitudinal one at open circuit. The effective polar frequency is that at which one vibration with all the Born charges' strength would give the ions' part of the permittivity. The shifts are means along axis 3, for a field or a strain along it, and linearity is tested only there. Coordinations are Hoppe's effective ones.", "known_errors": ["Mean errors of r²SCAN+rVV10 against measurements at room temperature, with marks that were set beforehand: undoped wurtzites' stiffness, 5% on 15 values (mark 10%); undoped wurtzites' piezoelectric constants, 17% on 6 values (mark 20%); undoped wurtzites' static permittivity, 8% on 5 values (mark 15%); d33 in wurtzite alloys other than AlScN, 57% on 4 values (mark 30%), which misses; their gain in d33, 37% on 6 changes with doping (mark 50%); wurtzites' optical permittivity, 12% on 11 values (mark 10%) and 37% on 5 changes with doping (mark 50%), which misses.", "For ZnO and its alloys alone, the sizes were off by these amounts: static permittivity +12 to +18% (2 values); constants e +9 to +43% (3 values); constants d +71 to +122% (2 values); stiffness −19 to +14% (5 values); optical permittivity +13 to +20% (7 values).", "Most alloys' measured values are films' or resonators', and laboratories differ by up to about half, so that error may not all be the method's. Strained films, GaN's piezoelectric constants and hosts other than AlN, GaN and ZnO weren't checked against measurements.", "Against denser k-meshes, in three alloys, the semilocal permittivities, stiffnesses and e33 moved by 0.2% at most, and the shears' e by under 2%.", "In 8 polar cells VASP, along our DFT code's patterns of shifts, differed on average by 12.6% in the ions' part of ε33, 1.2% in e33 and 0.3% in C33.", "In 12 nitride alloys, the standard deviation between two or three quasi-random arrangements was 0 to 8% in e33, 1 to 12% in d33f and 0 to 5% in ε33."], "phases": {"wurtzite": {"static_permittivity_33": {"r²SCAN+rVV10": 7.36, "r²SCAN": 7.4, "PBEsol": 7.95, "LDA": 7.56, "HSE06": 7.29}, "static_permittivity_11": {"r²SCAN+rVV10": 6.17, "r²SCAN": 6.23, "PBEsol": 6.68, "LDA": 6.37, "HSE06": 6.13}, "optical_permittivity_33": {"r²SCAN+rVV10": 3.25, "r²SCAN": 3.23, "PBEsol": 3.57, "LDA": 3.5, "HSE06": 3.07}, "optical_permittivity_11": {"r²SCAN+rVV10": 3.18, "r²SCAN": 3.16, "PBEsol": 3.48, "LDA": 3.42, "HSE06": 3.01}, "e33_C_per_m2": {"r²SCAN+rVV10": 1.66, "r²SCAN": 1.59, "PBEsol": 1.61, "LDA": 1.7, "HSE06": 1.53}, "e31_C_per_m2": {"r²SCAN+rVV10": -0.68, "r²SCAN": -0.65, "PBEsol": -0.66, "LDA": -0.7, "HSE06": -0.62}, "e15_C_per_m2": {"r²SCAN+rVV10": -0.44, "r²SCAN": -0.43, "PBEsol": -0.43, "LDA": -0.46, "HSE06": -0.41}, "d33_pm_per_V": {"r²SCAN+rVV10": 21.8, "r²SCAN": 19.3, "PBEsol": 21.8, "LDA": 22.9, "HSE06": 17.2}, "d31_pm_per_V": {"r²SCAN+rVV10": -9.2, "r²SCAN": -8.2, "PBEsol": -9.3, "LDA": -9.7, "HSE06": -7.3}, "d15_pm_per_V": {"r²SCAN+rVV10": -8.5, "r²SCAN": -8.2, "PBEsol": -9.1, "LDA": -9.2, "HSE06": -7.6}, "d33f_pm_per_V": {"r²SCAN+rVV10": 10.13, "r²SCAN": 9.5, "PBEsol": 10.29, "LDA": 10.21, "HSE06": 8.97}, "e31f_C_per_m2": {"r²SCAN+rVV10": -1.73, "r²SCAN": -1.6, "PBEsol": -1.66, "LDA": -1.8, "HSE06": -1.49}, "thickness_coupling_kt2_percent": {"r²SCAN+rVV10": 20.5, "r²SCAN": 18.7, "PBEsol": 19.1, "LDA": 20.6, "HSE06": 17.5}, "C33_GPa": {"r²SCAN+rVV10": 164, "r²SCAN": 167, "PBEsol": 157, "LDA": 166, "HSE06": 171}, "C11_GPa": {"r²SCAN+rVV10": 206, "r²SCAN": 205, "PBEsol": 193, "LDA": 208, "HSE06": 207}, "C12_GPa": {"r²SCAN+rVV10": 115, "r²SCAN": 111, "PBEsol": 107, "LDA": 119, "HSE06": 108}, "C13_GPa": {"r²SCAN+rVV10": 104, "r²SCAN": 100, "PBEsol": 97, "LDA": 108, "HSE06": 97}, "C44_GPa": {"r²SCAN+rVV10": 51, "r²SCAN": 52, "PBEsol": 48, "LDA": 50, "HSE06": 54}, "sound_speed_along_c_km_per_s": {"r²SCAN+rVV10": 7.35, "r²SCAN": 7.36, "PBEsol": 7.15, "LDA": 7.3, "HSE06": 7.39}, "gap_eV": {"r²SCAN+rVV10": 2.93, "r²SCAN": 2.96, "PBEsol": 2.29, "LDA": 2.44, "HSE06": 4.09}, "lattice_constants_A": {"r²SCAN+rVV10": [3.257, 5.101], "r²SCAN": [3.263, 5.122], "PBEsol": [3.267, 5.124], "LDA": [3.229, 5.06], "HSE06": [3.266, 5.129]}, "what_explains_them_in_r²SCAN+rVV10": {"c_over_a": 1.566, "mean_u": 0.3881, "least_and_most_buckling_of_a_column_A": [0.56, 0.58], "volume_per_cation_site_A3": 23.44, "density_g_per_cm3": 3.826, "by_element": {"Mg": {"coordination": 4.0, "bond_A": 1.965, "bader_charge_e": 1.73, "born_charge_11_33_e": [1.85, 1.93], "shift_against_O_pm_per_MV_per_cm": 0.26, "shift_against_O_pm_per_percent_of_strain": 1.52}, "Zn": {"coordination": 4.0, "bond_A": 1.976, "bader_charge_e": 1.27, "born_charge_11_33_e": [1.95, 1.99], "shift_against_O_pm_per_MV_per_cm": 0.29, "shift_against_O_pm_per_percent_of_strain": 1.32}, "O": {"coordination": 4.0, "bond_A": 1.969, "bader_charge_e": -1.58, "born_charge_11_33_e": [-1.88, -1.95]}}, "effective_polar_frequency_11_33_per_cm": [486, 431], "ions'_part_of_the_permittivity_33": {"linear": 4.1, "between fields of ±1 MV/cm": 4.1}, "with_the_ions_clamped": {"e33_C_per_m2": -0.29, "C33_GPa": 271}, "ions'_part_of_e33_C_per_m2": {"linear": 1.95, "between strains of ±0.5%": 1.95}}}}, "changes": {"from": "ZnO, stress-free", "the wurtzite phase's static permittivity along c": {"r²SCAN+rVV10": -2.16, "r²SCAN": -2.25, "PBEsol": -2.91, "LDA": -2.55, "HSE06": -1.75, "methods_agree_on_the_sign": "yes"}, "the wurtzite phase's e33, in C/m²": {"r²SCAN+rVV10": 0.33, "r²SCAN": 0.33, "PBEsol": 0.36, "LDA": 0.38, "HSE06": 0.37, "methods_agree_on_the_sign": "yes"}, "the wurtzite phase's d33 with its plane clamped, in pm/V": {"r²SCAN+rVV10": 4.18, "r²SCAN": 3.79, "PBEsol": 4.54, "LDA": 4.7, "HSE06": 3.67, "methods_agree_on_the_sign": "yes"}, "the wurtzite phase's thickness coupling kt², in %": {"r²SCAN+rVV10": 11.9, "r²SCAN": 10.9, "PBEsol": 12.2, "LDA": 13.1, "HSE06": 10.4, "methods_agree_on_the_sign": "yes"}, "the wurtzite phase's C33, in GPa": {"r²SCAN+rVV10": -59, "r²SCAN": -54, "PBEsol": -60, "LDA": -73, "HSE06": -48, "methods_agree_on_the_sign": "yes"}}, "r²SCAN+rVV10_structure_of_the_wurtzite_phase": {"cell_A": [[9.772, 0.0, 0.0], [0.0, 11.284, 0.0], [0.0, 0.0, 10.203]], "fractional_positions": {"Mg": "0.9988 0.9996 0.0004; 0.9994 0.1674 0.2493; 0.1669 0.4169 0.2478; 0.0002 0.0008 0.5006; 0.9991 0.1688 0.7493; 0.9996 0.5000 0.9983; 0.1663 0.7497 0.9999; 0.1657 0.9158 0.2511; 0.9993 0.4981 0.5004; 0.1658 0.7501 0.4998; 0.1655 0.9173 0.7507; 0.3335 0.9995 0.0006; 0.5007 0.2507 0.9993; 0.3346 0.1674 0.2498; 0.5000 0.4154 0.2500; 0.3326 0.0010 0.5004; 0.3330 0.1667 0.7494; 0.5020 0.4173 0.7505; 0.3346 0.5006 0.0007; 0.4987 0.7508 0.9998; 0.3333 0.6662 0.2517; 0.3327 0.4986 0.5005; 0.5017 0.7491 0.5004; 0.3325 0.6657 0.7506; 0.4992 0.9171 0.7491; 0.6674 0.9976 0.9981; 0.6661 0.1657 0.2485; 0.8334 0.4166 0.2473; 0.8352 0.7502 0.9971; 0.6683 0.6685 0.2486; 0.6686 0.4994 0.4985; 0.8344 0.9176 0.7480", "Zn": "0.1674 0.2492 0.0007; 0.1664 0.2525 0.4994; 0.1683 0.4159 0.7520; 0.9999 0.6663 0.2498; 0.0011 0.6662 0.7502; 0.5006 0.2508 0.5018; 0.5002 0.9164 0.2512; 0.8332 0.2492 0.0007; 0.6659 0.0007 0.5011; 0.8327 0.2515 0.4991; 0.6670 0.1673 0.7506; 0.8315 0.4178 0.7517; 0.6649 0.5002 0.0024; 0.8333 0.9161 0.2512; 0.8322 0.7478 0.5000; 0.6661 0.6660 0.7517", "O": "0.0005 0.0007 0.1943; 0.1669 0.2496 0.1955; 0.9998 0.1665 0.4432; 0.1663 0.4184 0.4412; 0.0002 0.0018 0.6940; 0.1667 0.2499 0.6941; 0.0001 0.1660 0.9430; 0.1675 0.4173 0.9469; 0.0000 0.4991 0.1918; 0.1679 0.7500 0.1941; 0.0003 0.6651 0.4449; 0.1662 0.9169 0.4447; 0.0004 0.4989 0.6940; 0.1676 0.7509 0.6937; 0.0009 0.6660 0.9444; 0.1662 0.9167 0.9450; 0.3321 0.0003 0.1948; 0.5004 0.2498 0.1922; 0.3336 0.1670 0.4437; 0.5004 0.4175 0.4441; 0.3323 0.0002 0.6941; 0.4996 0.2508 0.6967; 0.3348 0.1660 0.9433; 0.4994 0.4167 0.9435; 0.3343 0.5000 0.1944; 0.4996 0.7492 0.1939; 0.3335 0.6662 0.4457; 0.4988 0.9163 0.4469; 0.3350 0.4997 0.6942; 0.4988 0.7500 0.6943; 0.3329 0.6667 0.9442; 0.4994 0.9166 0.9424; 0.6667 0.9994 0.1918; 0.8328 0.2497 0.1950; 0.6663 0.1666 0.4418; 0.8339 0.4173 0.4406; 0.6666 0.9999 0.6960; 0.8328 0.2513 0.6936; 0.6662 0.1652 0.9460; 0.8325 0.4169 0.9460; 0.6661 0.5007 0.1974; 0.8341 0.7504 0.1906; 0.6661 0.6657 0.4415; 0.8336 0.9164 0.4465; 0.6664 0.5005 0.6914; 0.8332 0.7501 0.6955; 0.6664 0.6675 0.9469; 0.8341 0.9163 0.9411"}}, "run_times": ["one phase's search with PET-MAD, and its r²SCAN+rVV10 relaxations in our DFT code (96 atoms): 117 s on 4 vCPUs (AMD EPYC).", "one phase's search with PET-MAD, and its r²SCAN+rVV10 relaxations in our DFT code (96 atoms): 112 s on 8 vCPUs (AMD EPYC).", "r²SCAN+rVV10 relaxations and responses to fields and strains, for 1 phase, in our DFT code (96 atoms): 3,045 s on 8 vCPUs (AMD EPYC).", "the phases relaxed again in r²SCAN, in our DFT code, with steps from PET-MAD (96 atoms): 57 s on 4 vCPUs (AMD EPYC).", "r²SCAN relaxations and responses to fields and strains, for 1 phase, in our DFT code (96 atoms): 61 s on one H200.", "the phases relaxed again in PBEsol, in our DFT code, with steps from PET-MAD (96 atoms): 47 s on 4 vCPUs (AMD EPYC).", "PBEsol relaxations and responses to fields and strains, for 1 phase, in our DFT code (96 atoms): 63 s on one H200.", "the phases relaxed again in LDA, in our DFT code, with steps from PET-MAD (96 atoms): 55 s on 4 vCPUs (AMD EPYC).", "LDA relaxations and responses to fields and strains, for 1 phase, in our DFT code (96 atoms): 49 s on one H200.", "HSE06 relaxations and responses to fields and strains, for 1 phase, in our DFT code (96 atoms): 187 s on one H200."]}